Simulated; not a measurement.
{"formula": "AgPbPuCl6", "space_group": "P4_2nm", "property": "relaxed structure and formation energy", "method": {"name": "r²SCAN+U (U = 1 eV on Pu)", "program": "dft", "known_error": "On 18 oxides and halides of Np and Pu in our tests, each left out of the fit of its elements' energies, it missed measured formation enthalpies by 0.04 eV per atom on average, but, partly against estimated enthalpies, it put some halides 0.05 to 0.27 too low."}, "notes": ["A learned potential took the relaxation's first steps, and DFT finished it. No distortion of lower symmetry was looked for, except any that an order of spins or orbitals brings, so the crystal may be unstable against one.", "The values with spin–orbit coupling rest on a further run, with no atom moved and the spins started along c. All the others leave it out. Without spin–orbit coupling, the formation energy of a compound of Pb or Bi is probably too low.", "The hull is built from a list of measured and predicted phases of these elements, in the same method. Most of those were relaxed by a learned potential and then loosely by DFT, which in a few left the potential's cell as it was.", "The energies of the metals with a U, and of O₂, F₂ and Cl₂, each have a shift that is fitted to measured formation enthalpies.", "The density takes Pu's mass number as 244.", "A label such as Cl1 counts that element's sites, in the structure's order.", "The formation energy is relative to fcc Ag, fcc Pb, Pu's fitted energy and Cl₂'s fitted energy.", "Our list of phases has no other structure of this formula, so none was compared.", "The moments on plutonium are the spins alone, without the orbital moment, which opposes the spin and is usually as large or larger. The real moments on plutonium, and their order, may be quite different, or they may vanish. With five 5f electrons plutonium's real moment is about 1 μB at most, and with six it is zero, so a larger spin here doesn't mean a larger real moment.", "Plutonium has no stable isotope, so this crystal is radioactive.", "The formation energy isn't corrected for spin–orbit coupling.", "In our tests on NpO₂ and PuO₂, the gap in r²SCAN+U was 0.9 to 1.4 eV too narrow (against the measured gaps in McCleskey et al., J. Appl. Phys. 113, 013515, 2013).", "With spin–orbit coupling a gap in r²SCAN+U is usually too narrow, so it needn't be nearer the real one than the gap without.", "r²SCAN+U can choose the wrong magnetic order, or give one to a crystal that really has none."], "caution": "Some of these results are doubtful; see the notes after them.", "structure": {"cell": {"a": 6.522, "c": 12.792}, "sites": [["Ag", "2a", 0, 0, 0], ["Pb", "2a", 0, 0, 0.3321], ["Pu", "2a", 0, 0, 0.6652], ["Cl", "4c", 0.1884, 0.1884, 0.8326], ["Cl", "4c", 0.1995, 0.1995, 0.5063], ["Cl", "4c", 0.2037, 0.2037, 0.1585]], "relaxed_in": "r²SCAN+U (U = 1 eV on Pu)", "before_relaxation": {"source": "a calculated one from the Alexandria database", "space_group": "P4_2nm", "cell": {"a": 6.569, "c": 12.836}, "sites": [["Ag", "2a", 0, 0, 0], ["Pb", "2a", 0, 0, 0.3316], ["Pu", "2a", 0, 0, 0.6652], ["Cl", "4c", 0.1874, 0.1874, 0.8309], ["Cl", "4c", 0.1969, 0.1969, 0.5075], ["Cl", "4c", 0.2056, 0.2056, 0.1589]]}}, "values": {"formation_energy_eV_per_atom": -1.655, "energy_above_hull_meV_per_atom": 40, "band_gap_eV": 2.04, "gap_is_direct": true, "least_direct_gap_eV": 2.04, "density_g_per_cm3": 4.71, "volume_Å3_per_atom": 30.23, "magnetic_order": "ferromagnetic", "kind_of_order_is_decided_in_this_method": false, "net_moment_μB_per_formula_unit": 5.0, "band_gap_with_spin_orbit_eV": 1.78, "dimensions_of_bonding": 3, "is_polar": true, "nearest_neighbours_Å": {"Pu–Cl": 2.73, "Ag–Cl": 2.76, "Pb–Cl": 2.87}, "neighbours": {"Ag": "6 Cl (4 at 2.76 and 2 at 2.77 Å) [AgCl₆ octahedron, angles 78 to 98°]", "Pb": "6 Cl (2 at 2.87, 2 at 2.89 and 2 at 2.91 Å) [PbCl₆ octahedron, angles 79 to 100°]", "Pu": "6 Cl (2 at 2.73, 2 at 2.74 and 2 at 2.76 Å) [PuCl₆ octahedron, angles 78 to 99°]", "Cl1": "1 Pu at 2.76 Å, 1 Ag at 2.76 Å and 1 Pb at 2.87 Å", "Cl2": "1 Pu at 2.74 Å, 1 Ag at 2.77 Å and 1 Pb at 2.89 Å", "Cl3": "1 Pu at 2.73 Å, 1 Ag at 2.76 Å and 1 Pb at 2.91 Å"}, "lowest_mixture_of_other_formulas": [{"formula": "PuCl3", "space_group": "P6_3/m", "share_of_atoms": 0.444, "formation_energy_eV_per_atom": -2.461, "structure_is_from": "the Materials Project"}, {"formula": "PbCl2", "space_group": "Pnma", "share_of_atoms": 0.333, "formation_energy_eV_per_atom": -1.383, "structure_is_from": "the Materials Project"}, {"formula": "AgCl", "space_group": "Fm-3m", "share_of_atoms": 0.222, "formation_energy_eV_per_atom": -0.63, "structure_is_from": "the Materials Project"}], "energy_above_that_mixture_meV_per_atom": 40}, "notes_on_the_results": {"notes": ["Another state ties with parallel spins, which are shown by convention.", "The lowest orders that were compared lie within 1 meV per magnetic atom of each other, so in this method the crystal would order only below about 10 K, if at all, unless other pairs of spins couple more strongly.", "Through its 6 Cl, Ag shares edges with 1 Pb and 1 Pu, and corners with 4 Pb and 4 Pu. Through its 6 Cl, Pb shares edges with 1 Ag and 1 Pu, and corners with 4 Ag and 4 Pu. Through its 6 Cl, Pu shares edges with 1 Ag and 1 Pb, and corners with 4 Ag and 4 Pb.", "The magnetic order is undecided, since the lowest states are too close to rank with confidence.", "Occupations of the f shells' natural orbitals, out of 1 for each spin, with U = 1 eV on Pu: Pu, majority 1.00, 0.99 × 4, 0.07 × 2 and minority 0.04 × 2, 0.03, 0.01 × 3, 0.00. These 5f orbitals are found without spin–orbit coupling, which would mix them, so the real states are combinations of them.", "The electrons with a U may settle in several states, and this is the lowest that a search found in this cell.", "The band gap is direct, at Γ. Both edges of the gap belong to the majority spin. The conduction bands are as low at A, to within 0.01 eV."]}, "run_times": {"relaxation_and_ground_state": ["The learned potential PET-OMat, first guess at the structure, which DFT may not use (18 atoms): 21 s on 4 vCPUs (AMD EPYC).", "r²SCAN+U single point, 12 runs (spin-polarised): from 40 s (18 atoms, 8 k-points, light settings) to 4.1 min (18 atoms, 64 k-points) on 4 vCPUs (Intel Xeon), summing to 20 min.", "r²SCAN+U single point, 4 runs (spin-polarised): from 16 s (36 atoms, 9 k-points, light settings) to 62 s (36 atoms, 32 k-points) on 16 vCPUs, summing to 2.5 min.", "r²SCAN+U search for the lowest filling of the orbitals, 2 runs (18 atoms, 8 k-points, spin-polarised, light settings): 46 s to 2.5 min each on 4 vCPUs (Intel Xeon).", "r²SCAN+U relaxation (18 atoms, 16 k-points, spin-polarised, 6 steps): 96 s on 16 vCPUs (Intel Xeon).", "r²SCAN+U single point with band energies, 3 runs (18 atoms, spin-polarised): from 39 s (64 k-points, bands at 33 k-points) to 99 s (64 k-points, bands at 26 k-points) on 16 vCPUs, summing to 3.1 min.", "r²SCAN+U+SOC single point with band energies, 2 runs (18 atoms, 18 k-points): 4.0 min (bands at 16 k-points) and 17 min (with a search for the band edges over many further k-points) on 16 vCPUs (Intel Xeon).", "Together these used 9.2 vCPU-hours."]}}